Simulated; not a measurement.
{"formula": "Ca2La3Pt2", "space_group": "C2/m", "property": "Bader charges", "method": {"name": "r²SCAN, with Bader's analysis of the density", "program": "our DFT code", "known_error": "In our tests on over 100 crystals, our DFT code's and VASP's mean charges of an element differed by 0.01 e in the median, and by about 0.3 e at most, in perchlorates, where our DFT code's match a calculation with all the electrons."}, "notes": ["A Bader charge is not an oxidation state: in a salt it's usually smaller, and in an alloy it also counts how the atoms share the space.", "Our own script averages the atoms' charges, and gives any maximum of the density on a bond between two like atoms of a non-metal or metalloid to those atoms.", "Electrons between the atoms, as in an electride, count as an atom's unless the density has a maximum there.", "The values leave out spin–orbit coupling."], "structure": {"cell": {"a": 13.335, "b": 3.972, "c": 9.63, "beta": 119.1}, "sites": [["Ca", "4i", 0.3206, 0, 0.1918], ["La", "2a", 0, 0, 0], ["La", "4i", 0.117, 0, 0.4338], ["Pt", "4i", 0.3305, 0, 0.7484]], "relaxed_in": "r²SCAN", "starting_structure": "a calculated one from the Alexandria database"}, "values": {"mean_charges_e": {"Ca": 1.19, "La": 0.75, "Pt": -2.32}, "mean_basin_volumes_Å3": {"Ca": 19.1, "La": 34.6, "Pt": 40.5}}, "ground_state": {"method": "r²SCAN", "program": "our DFT code", "energy_above_hull_meV_per_atom": 34, "magnetic_order": "none"}, "run_times": {"this_property": ["Our DFT code, r²SCAN single point with Bader charges (7 atoms, 432 k-points): 8 s on 16 vCPUs (AMD EPYC)."]}}